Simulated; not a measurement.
{"formula": "VSi2", "space_group": "P6_422", "property": "magnetocrystalline anisotropy and orbital moments", "method": {"name": "r²SCAN with spin–orbit coupling, in the projected form, by second variation, summed by tetrahedra, without the spins' canting", "program": "dft", "known_error": "On 20 ferromagnetic metals in our tests, given their measured structures and orders, it had the measured easy direction for 16 and the anisotropy constant within a factor of two for 10, but another order can reverse its sign. r²SCAN has no unique form for spins that can tilt. On 60 random magnets with small cells, in the DFT code but with smearing, older PAW data and coarser k-meshes, the spin–orbit part in its multicollinear form, which we trust less, differed from the projected form's by a median of 21%, and had the other sign for 6."}, "notes": ["The anisotropy is for 0 K, and includes the dipolar energy."], "caution": "The crystal's structure or ground state is in some doubt; see the notes after the results.", "structure": {"cell": {"a": 4.53, "c": 6.325}, "sites": [["V", "3c", 0.5, 0, 0], ["Si", "6i", 0.1626, 0.3252, 0]], "relaxed_in": "r²SCAN", "starting_structure": "a measured one from the Crystallography Open Database"}, "values": {"anisotropy_constant_MJ_per_m3": 0.025, "anisotropy_energy_meV_per_magnetic_atom": 0.0059, "easy_axis": "c", "direction_is_clear_of_the_k_point_error": false}, "ground_state": {"method": "r²SCAN", "program": "dft", "energy_above_hull_meV_per_atom": 0, "magnetic_order": "ferromagnetic", "kind_of_order_is_decided_in_this_method": false}, "notes_on_the_results": {"notes": ["Spin–orbit coupling is added to the collinear state by second variation. In r²SCAN the spin moments within atomic spheres are V 0.15 μB.", "The easy axis comes out as c. Spins at right angles to it, along a, cost 0.0059 meV per magnetic atom more, so K = 0.025 MJ/m³, to within about 0.055 from the k-points and how they are summed. K is too near its error, so which direction is easier isn't settled.", "In meV per magnetic atom, the energy along a less that along c is made of +0.0020 from spin–orbit coupling in second variation with smearing, +0.0039 from removing the smearing and +0.0000 from the dipolar fields between the atoms (without a sample's shape). Half the change in each element's spin–orbit energy is V +0.0019, Si +0.0002. That splits what two elements cause together equally between them, and would add up to the first part if second order were exact. The shares leave out what removing the smearing adds, so they are at best a rough guide to which element causes the anisotropy.", "Orbital moments projected on orthogonalised (Löwdin) atomic orbitals are all under 0.002 μB.", "The dipolar part is summed over the spin density of the run without spin–orbit coupling. It leaves out each atom's field on itself, taking an atom to be all the points that lie nearest to it.", "In its projected form, r²SCAN sees the spin density only along the direction that is being tested, so a tilt of the spins away from that direction has no exchange field. Symmetry lets the spins cant when they lie along some of these directions. The projected form leaves out the energy of that canting, which can exceed the whole anisotropy, and reverse its sign.", "The finest k-mesh has 3,072 points. The directions' energies are summed on it by tetrahedra, which have no smearing but converge more slowly with the k-mesh. The density, the spin and orbital moments and the elements' shares have a Gaussian smearing of 0.1 eV. The PAW data and the cutoff, of 429 eV, are the defaults of the DFT code.", "The remaining notes are on the crystal's structure and ground state.", "The magnetic order is undecided, since the lowest states are too close to rank with confidence. DFT often gives a metal weak moments that the real one lacks, so this one's may not be real."]}, "run_times": {"this_property": ["r²SCAN single point (9 atoms, 384 k-points, spin-polarised): 14 s on 4 vCPUs (Intel Xeon).", "NumPy and SciPy, dipolar sum over the spin density: 4 s on 4 vCPUs (Intel Xeon).", "r²SCAN single point with force-theorem magnetic anisotropy, continued from the converged state (9 atoms, 384 k-points, 3,072-point k-mesh for the non-self-consistent bands, spin-polarised): 1.8 min on 4 vCPUs (Intel Xeon).", "Together these used 8.3 vCPU-minutes."]}}